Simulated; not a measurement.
{"formula": "KAg2F4", "space_group": "C2/c", "property": "altermagnetism and spin splitting", "method": {"name": "r²SCAN", "program": "dft", "known_error": "Its classing of a given order agreed with a second analysis for all 137 antiferromagnets in our tests, so it is as sure as the calculated order and structure."}, "notes": ["These values belong to the calculated collinear order, which may well not be the real one, and another order would have others.", "The remaining notes are on the crystal's structure and ground state.", "r²SCAN can choose the wrong magnetic order, or give one to a crystal that really has none."], "caution": "The crystal's structure or ground state is in some doubt; see the notes after the results.", "structure": {"cell": {"a": 8.832, "b": 11.459, "c": 6.061, "beta": 132.05}, "sites": [["K", "4e", 0, 0.3794, 0.25], ["Ag", "4a", 0, 0, 0], ["Ag", "4c", 0.25, 0.25, 0], ["F", "8f", 0.1315, 0.1837, 0.5911], ["F", "8f", 0.2038, 0.4203, 0.8367]], "relaxed_in": "r²SCAN", "starting_structure": "a calculated one from the Alexandria database"}, "values": {"is_altermagnet": false, "largest_spin_moment_within_a_sphere_μB": 0.49, "best_other_order_less_best_altermagnet_meV_per_magnetic_atom": -11}, "ground_state": {"method": "r²SCAN", "program": "dft", "energy_above_hull_meV_per_atom": 26, "magnetic_order": "antiferromagnetic", "kind_of_order_is_decided_in_this_method": false}, "notes_on_the_results": {"notes": ["In the calculated order, spins are opposed in half of the Ag2–Ag2 pairs at 3.28 Å. An element's sites are numbered as they come in the structure. The real crystal's pattern can be another.", "It isn't an altermagnet, since a translation takes one spin's atoms to the other's, which makes the two spins' bands the same at every k-point. Of the orders that were searched, the best altermagnet lies 11 meV per magnetic atom higher. That compares the best order of each sort on the structure and k-points of the search's rougher runs, and so leaves out what each gains by relaxing.", "The remaining notes are on the crystal's structure and ground state.", "The crystal's relaxation began in space group I4_1/a with 14 atoms in the primitive cell, and didn't keep that symmetry.", "Another structure of this formula, one built by analogy in space group P2_1/m, lies 10 meV per atom below the crystal.", "Against the structure on which the magnetic orders were first compared, the lowest one's relaxation strains the crystal by up to 4.1% and shifts atoms by up to 0.09 Å.", "Without a U, the gap in r²SCAN of a compound with moments on an open d shell can be several times too narrow."]}}